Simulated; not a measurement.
{"material": "ZrO2 with Ce on 37.5% of the cation sites, stress-free", "wanted": "its permittivity, stiffness and piezoelectric constants", "series": ["ZrO2 with n Ce on cation sites, in a cell of 32 formula units, stress-free: the number n changes", "Fluorite oxides with 12 Ce on cation sites, in a cell of 32 formula units, stress-free: the host changes", "ZrO2 with 12 X on cation sites, in a cell of 32 formula units, stress-free: the element X changes"], "method": "Plane-wave PAW DFT in our DFT code, at 0 K, in a neutral periodic cell of 32 formula units, Zr20Ce12O64, with a smooth cutoff centred at 570 eV (510 in HSE06). Structures were searched with the learned potential PET-MAD, and relaxed on the forces of r²SCAN+rVV10. The cations are in one fixed quasi-random arrangement. The search for the tetragonal phase leans against forms in which Hf and Zr lose their eighth bond, so such a form can lie lower. The cell's edges are relaxed and its angles held, but for the monoclinic one. Values in r²SCAN, PBEsol, LDA and HSE06 are each relaxed again in that functional, on its own lattice. Gaps are between the last filled and the first empty level on four k-points that include Γ, after a search for lower electronic states. Optical permittivities and Born charges are by perturbation theory, on k-points that our DFT code refines. The ions' harmonic response, the stiffness and the Berry phases are by finite differences on the k-point (¼, ¼, ¼), and in HSE06 on those four points.", "definitions": "Permittivities are relative and at fixed strain, stiffnesses are at fixed field, and piezoelectric constants are the proper ones. All are those of one domain, with no part from moving walls, hopping defects or a change of phase. Axes 1, 2 and 3 are x, y and z, which lie along or near each cell's a, b and c. In the polar phase a is the long axis, and c points along the polarisation as counted from the fluorite structure. The tetragonal phase has a cell like the fluorite's, and its fourfold axis is that of its largest shift, which is usually a. d33f is along c, with the plane across it clamped. A mean is a third of the trace. The effective polar frequency is that at which one vibration with all the Born charges' strength would give the ions' part of the permittivity. The shifts are means along axis 3, for a field or a strain along it, and linearity is tested only there. Coordinations are Hoppe's effective ones.", "known_errors": ["Mean errors of r²SCAN+rVV10 against measurements at room temperature, with marks that were set beforehand: monoclinic and polar fluorites' static permittivity, 17% on 4 values (mark 25%); bulk yttria-stabilised zirconia's static permittivity, 21% on 4 values (mark 20%) and 44% on 1 change with doping, which misses; doped tetragonal and cubic films' static permittivity, 41% on 6 values (mark 25%), which misses; yttria-stabilised zirconia's optical permittivity, 9% on 1 value (mark 10%).", "For HfO2 and its alloys alone, the sizes were off by these amounts: static permittivity −31 to +145% (8 values).", "For ZrO2 and its alloys alone, the sizes were off by these amounts: static permittivity −11 to +27% (6 values); optical permittivity +9% (1 value).", "Laboratories differ by up to about half on these permittivities. Stiffnesses, piezoelectric constants, strained films and uncompensated vacancies weren't checked against measurements.", "Against denser k-meshes, in one or two doped cells, the semilocal permittivities, stiffnesses and e33 moved by 0.2% at most, and the shears' e by under 2%, but the one k-point splits tetragonal HfO2's two equal principal values by up to 6%.", "In 16 polar cells VASP, along our DFT code's patterns of shifts, differed on average by 2.9% in the ions' part of ε33, 3.7% in e33 and 0.6% in C33.", "In 3 doped hafnias, the standard deviation between two or three quasi-random arrangements was 0 to 2% in the monoclinic phase's mean static permittivity, 1 to 5% in the polar one's, 18 to 39% in the tetragonal one's and 7 to 43% in e33.", "In 5 doped zirconias, the standard deviation between two or three quasi-random arrangements was 0 to 1% in the monoclinic phase's mean static permittivity, 1 to 10% in the polar one's, 2 to 7% in the tetragonal one's and 3 to 32% in e33."], "doubts": ["Some of these results are doubtful; see the notes after them."], "phases": {"polar orthorhombic (Pca2₁)": {"not_found": "It relaxed to a structure nearer to the tetragonal phase. It ended 0.13 Å rms from the pure tetragonal phase, with 0 atoms over 0.7 Å from its sites, and 9% of the way to the antipolar phase."}, "tetragonal (P4₂/nmc)": {"mean_static_permittivity": {"r²SCAN+rVV10": 45.4, "r²SCAN": 46.0, "PBEsol": 44.4, "LDA": 35.8, "HSE06": 45.3}, "static_permittivity's_principal_values": {"r²SCAN+rVV10": [26.9, 47.3, 62.0], "r²SCAN": [27.2, 52.0, 58.7], "PBEsol": [29.8, 46.7, 56.7], "LDA": [30.7, 36.8, 39.8], "HSE06": [25.6, 52.1, 58.1]}, "mean_optical_permittivity": {"r²SCAN+rVV10": 5.84, "r²SCAN": 5.81, "PBEsol": 6.5, "LDA": 6.51, "HSE06": 5.07}, "Hill_bulk_and_shear_moduli_GPa": {"r²SCAN+rVV10": [156, 62]}, "gap_eV": {"r²SCAN+rVV10": 2.39, "r²SCAN": 2.3, "PBEsol": 2.13, "LDA": 2.19, "HSE06": 3.93}, "lattice_constants_A": {"r²SCAN+rVV10": [5.291, 5.213, 5.219], "r²SCAN": [5.325, 5.224, 5.238], "PBEsol": [5.255, 5.197, 5.201], "LDA": [5.188, 5.158, 5.161], "HSE06": [5.305, 5.199, 5.211]}, "share_of_Hf_and_Zr_with_eight_bonds_of_those_that_vacancies_allow": {"r²SCAN+rVV10": 0.95, "r²SCAN": 0.75, "PBEsol": 1.0, "LDA": 1.0, "HSE06": 0.8}, "what_explains_them_in_r²SCAN+rVV10": {"volume_per_cation_site_A3": 35.99, "density_g_per_cm3": 6.532, "by_element": {"Ce": {"coordination": 7.6, "bond_A": 2.31, "bader_charge_e": 2.41, "mean_born_charge_e": 5.52, "shift_against_O_pm_per_MV_per_cm": 1.2}, "Zr": {"coordination": 6.8, "bond_A": 2.174, "bader_charge_e": 2.69, "mean_born_charge_e": 5.64, "shift_against_O_pm_per_MV_per_cm": 2.23}, "O": {"coordination": 3.5, "bond_A": 2.221, "bader_charge_e": -1.29, "mean_born_charge_e": -2.8}}, "anions'_mean_tetragonal_shift_along_a_b_c_A": [0.2, 0.02, 0.03], "effective_polar_frequency_per_cm": 214, "ions'_part_of_the_permittivity_33": {"linear": 45.8, "between fields of ±1 MV/cm": 45.2}}}, "monoclinic (P2₁/c)": {"not_found": "It relaxed to a structure nearer to the tetragonal phase. It ended 0.13 Å rms from the pure tetragonal phase, with 0 atoms over 0.7 Å from its sites, and 9% of the way to the antipolar phase."}}, "changes": {"from": "ZrO2, stress-free", "the tetragonal phase's mean static permittivity": {"r²SCAN+rVV10": -3.3, "r²SCAN": -10.8, "PBEsol": -7.1, "LDA": -4.4, "HSE06": -7.0, "methods_agree_on_the_sign": "yes"}}, "r²SCAN+rVV10_structure_of_the_tetragonal_phase": {"cell_A": [[10.583, 0.0, 0.0], [0.0, 10.426, 0.0], [0.0, 0.0, 10.438]], "fractional_positions": {"Ce": "0.0015 0.9978 0.9987; 0.0061 0.0002 0.5038; 0.0007 0.2535 0.2498; 0.2479 0.5068 0.2465; 0.4970 0.2430 0.2518; 0.4935 0.5004 0.5019; 0.4943 0.7558 0.7484; 0.7472 0.2463 0.9982; 0.7494 0.5014 0.2504; 0.7489 0.4975 0.7496; 0.7465 0.7516 0.9995; 0.7483 0.7565 0.4946", "Zr": "0.0025 0.2515 0.7478; 0.0014 0.5028 0.9961; 0.9974 0.5003 0.5023; 0.9998 0.7496 0.2507; 0.0009 0.7448 0.7523; 0.2512 0.9943 0.2517; 0.2519 0.0042 0.7523; 0.2474 0.2525 0.9960; 0.2468 0.2528 0.4982; 0.2452 0.4983 0.7513; 0.2510 0.7501 0.9988; 0.2421 0.7452 0.5082; 0.4947 0.0018 0.0001; 0.4909 0.0035 0.4978; 0.4957 0.2498 0.7536; 0.4957 0.4974 0.9986; 0.4970 0.7551 0.2451; 0.7522 0.0038 0.2537; 0.7477 0.0023 0.7444; 0.7479 0.2478 0.5046", "O": "0.1479 0.1299 0.1180; 0.1172 0.1224 0.3688; 0.1543 0.1267 0.6229; 0.1080 0.1275 0.8622; 0.1130 0.3848 0.1212; 0.1338 0.3769 0.3913; 0.0994 0.3788 0.6347; 0.1469 0.3766 0.8797; 0.1372 0.6358 0.1113; 0.1031 0.6274 0.3718; 0.1384 0.6181 0.6165; 0.1058 0.6197 0.8632; 0.1053 0.8814 0.1448; 0.1542 0.8723 0.3840; 0.1099 0.8671 0.6393; 0.1486 0.8733 0.8812; 0.3864 0.1085 0.1257; 0.3529 0.1270 0.3841; 0.4025 0.1184 0.6333; 0.3492 0.1350 0.8737; 0.3612 0.3677 0.1105; 0.3766 0.3763 0.3731; 0.3455 0.3668 0.6269; 0.3936 0.3851 0.8648; 0.3945 0.6212 0.1244; 0.3564 0.6448 0.3776; 0.3738 0.6221 0.6317; 0.3490 0.6266 0.8810; 0.3462 0.8637 0.1266; 0.4024 0.8922 0.3611; 0.3494 0.8782 0.6169; 0.3868 0.8889 0.8762; 0.6364 0.1140 0.1328; 0.6093 0.1175 0.3894; 0.6529 0.1341 0.6371; 0.5932 0.1251 0.8795; 0.6072 0.3781 0.1213; 0.6377 0.3665 0.3816; 0.6018 0.3681 0.6286; 0.6319 0.3720 0.8751; 0.6330 0.6268 0.1255; 0.6039 0.6289 0.3691; 0.6306 0.6288 0.6242; 0.6026 0.6211 0.8790; 0.5896 0.8716 0.1102; 0.6439 0.8725 0.3509; 0.6055 0.8881 0.6111; 0.6410 0.8840 0.8620; 0.8830 0.1245 0.1274; 0.8499 0.1256 0.3771; 0.8975 0.1393 0.6239; 0.8543 0.1165 0.8663; 0.8680 0.3821 0.1151; 0.8878 0.3777 0.3786; 0.8558 0.3792 0.6138; 0.9014 0.3697 0.8698; 0.9000 0.6284 0.1281; 0.8668 0.6252 0.3795; 0.8962 0.6297 0.6285; 0.8664 0.6161 0.8816; 0.8521 0.8790 0.1315; 0.8963 0.8753 0.3685; 0.8572 0.8854 0.6291; 0.8948 0.8639 0.8697"}}, "notes_on_the_results": {"doubts": ["In r²SCAN the tetragonal cell has distorted with the cell's own period, and only 75% of the Hf and Zr that could have eight bonds keep them. That can halve its permittivity. The other methods are in a less distorted form."]}, "run_times": ["one phase's search with PET-MAD, and its r²SCAN+rVV10 relaxations in our DFT code, 6 runs (96 atoms): 388 to 1,210 s each on 8 vCPUs (AMD EPYC).", "r²SCAN+rVV10 relaxations and responses to fields and strains, for 1 phase, in our DFT code (96 atoms): 1,384 s on 16 vCPUs (AMD EPYC).", "the phases relaxed again in r²SCAN, in our DFT code, with steps from PET-MAD (96 atoms): 134 s on 8 vCPUs (AMD EPYC).", "r²SCAN relaxations and responses to fields and strains, for 1 phase, in our DFT code (96 atoms): 519 s on 16 vCPUs (AMD EPYC).", "the phases relaxed again in PBEsol, in our DFT code, with steps from PET-MAD (96 atoms): 72 s on 8 vCPUs (AMD EPYC).", "PBEsol relaxations and responses to fields and strains, for 1 phase, in our DFT code (96 atoms): 440 s on 16 vCPUs (AMD EPYC).", "the phases relaxed again in LDA, in our DFT code, with steps from PET-MAD (96 atoms): 109 s on 8 vCPUs (AMD EPYC).", "LDA relaxations and responses to fields and strains, for 1 phase, in our DFT code (96 atoms): 298 s on 16 vCPUs (AMD EPYC).", "HSE06 relaxations and responses to fields and strains, for 1 phase, in our DFT code (96 atoms): 130 s on one H200."]}